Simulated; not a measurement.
{"formula": "LaTaO4", "space_group": "C2/c", "property": "surface energy and band edges", "of": {"face": "(1 1 -1)", "termination": "O, with La at 0.24 Å beneath it as cut"}, "method": {"name": "r²SCAN on a slab, with HSE06 for the band edges that are marked so", "program": "dft", "known_error": "In our tests on ten faces, ionisation energies were on average 0.4 eV off in HSE06 and 0.8 in r²SCAN, and up to 1.1 and 1.7 too low (MgO), and seven faces' affinities 0.3 and 0.4 eV off on average, and up to 0.9 and 1.2; the surface energy is untested."}, "notes": ["The cut breaks 16.9 La–O (2.43 to 2.51 Å) and 5.6 Ta–O (2.37 Å) bonds per nm², for the two new faces together.", "The slab is bare and stoichiometric. A learned potential (PET-OMat) chose its cut and starting positions, from which r²SCAN relaxed it, with its middle held. A reconstruction may have been missed.", "The values leave out spin–orbit coupling.", "The remaining notes are on the crystal's structure and ground state.", "In a wide-gap oxide of Ti, V, Nb, Ta, Mo or W, the gap in r²SCAN is typically 0 to 15% below the measured edge of absorption, by our tests."], "structure": {"cell": {"a": 7.251, "b": 11.479, "c": 5.153, "beta": 129.34}, "sites": [["La", "4e", 0, 0.1328, 0.25], ["Ta", "4e", 0, 0.5969, 0.25], ["O", "8f", 0.1483, 0.2967, 0.6623], ["O", "8f", 0.2299, 0.4683, 0.196]], "relaxed_in": "r²SCAN", "starting_structure": "a calculated one from the Alexandria database", "slab": {"atoms": 60, "thickness_A": 23.4, "surface_cell": {"a": 5.64, "b": 6.79, "gamma": 112.2}}}, "values": {"surface_energy_J_per_m2": 1.14, "ionisation_energy_eV": 5.49, "electron_affinity_eV": 0.86, "ionisation_energy_hse06_eV": 6.19, "electron_affinity_hse06_eV": 0.49, "gap_at_face_eV": 4.64, "tensile_surface_stress_averaged_over_directions_N_per_m": 0.6, "outer_atoms_move_out_from_slab_middle_A": {"O": 0.0}}, "ground_state": {"method": "r²SCAN", "program": "dft", "energy_above_hull_meV_per_atom": 0, "magnetic_order": "none"}, "run_times": {"this_property": ["The learned potential PET-OMat, first guess at the structure, which DFT may not use (12 atoms): 14 s on 4 vCPUs (AMD EPYC).", "The learned potential PET-OMat, screening and relaxations of candidate slabs, 3 runs (at most 128 atoms): from 86 s (1 face) to 11 min (14 faces) on 16 vCPUs (AMD EPYC), summing to 13 min.", "r²SCAN relaxation in a fixed cell, 6 runs (cell with vacuum): from 9 s (24 atoms, 12 k-points, 6 steps) to 41 s (60 atoms, 9 k-points, 8 steps) on 16 vCPUs (AMD EPYC), summing to 2.1 min.", "r²SCAN single point, 7 runs: from 10 s (12 atoms, 60 k-points) to 30 s (36 atoms, 6 k-points, cell with vacuum) on 4 vCPUs, summing to 2.1 min.", "r²SCAN single point, 5 runs (cell with vacuum): from 10 s (36 atoms, 16 k-points) to 20 s (60 atoms, 12 k-points) on 16 vCPUs (AMD EPYC), summing to 75 s.", "r²SCAN single point with band energies, 3 runs (cell with vacuum): from 38 s (36 atoms, 16 k-points, bands at 38 k-points) to 79 s (60 atoms, 12 k-points, bands at 29 k-points) on 16 vCPUs (AMD EPYC), summing to 2.6 min.", "r²SCAN single point with band energies, 2 runs (12 atoms, bands at 1 k-point): 8 s (36 k-points) and 9 s (45 k-points) on 4 vCPUs (AMD EPYC).", "HSE06 single point with band energies (12 atoms, 36 k-points, bands at 5 k-points): 13 s on 16 vCPUs (AMD EPYC).", "HSE06 single point, 3 runs (cell with vacuum): from 26 s (24 atoms, 9 k-points) to 34 s (36 atoms, 6 k-points) on 16 vCPUs (AMD EPYC), summing to 92 s.", "Together these used 5.8 vCPU-hours.", "These runs were for 3 cuts of its faces together."]}}